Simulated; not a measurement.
{"formula": "Cu2AuAl2", "space_group": "C2/m", "property": "plasma frequency and Fermi velocity", "method": {"name": "r²SCAN", "program": "The DFT code and BoltzTraP2 26.3.1", "known_error": "In our tests on 28 metals, its plasma frequencies missed the measured ones by 13% in the median and were mostly too high, most of all in the magnets Fe and FeSn, at 1.7 and 2.6 times the measured."}, "notes": ["BoltzTraP2 interpolated the bands from 2295 irreducible k-points. The sums over the Fermi surface are at 300 K, without spin–orbit coupling. The plasma frequency is Drude's, unscreened. All electrons are taken to have one mean free path λ, which isn't calculated. Correlations that make electrons heavier are left out."], "caution": "The crystal's structure or ground state is in some doubt; see the notes after the results.", "structure": {"cell": {"a": 8.507, "b": 3.49, "c": 6.432, "beta": 133.43}, "sites": [["Cu", "4i", 0.19, 0, 0.5859], ["Au", "2a", 0, 0, 0], ["Al", "4i", 0.4121, 0, 0.2237]], "relaxed_in": "r²SCAN", "starting_structure": "a calculated one from the Alexandria database"}, "values": {"plasma_frequency_eV": 6.31, "rms_fermi_velocity_1e5_m_per_s": 10.2, "resistivity_times_mean_free_path_1e-16_ohm_m2": 13.3, "lowest_plasma_frequency_eV": 5.22, "highest_plasma_frequency_eV": 7.24, "resistivity_times_mean_free_path_along_best_axis_1e-16_ohm_m2": 10.4, "resistivity_times_mean_free_path_along_worst_axis_1e-16_ohm_m2": 17.6}, "ground_state": {"method": "r²SCAN", "program": "dft", "energy_above_hull_meV_per_atom": 72, "magnetic_order": "none"}, "notes_on_the_results": {"notes": ["The plasma frequency is 7.24 eV along b, 6.30 at 14° from a and 5.22 at 14° from the normal to the ab plane, with a root mean square of 6.31. On their own k-mesh, these sums have 0.20 states per eV and atom at the Fermi level.", "The resistivity times λ is 10.4 × 10⁻¹⁶ Ω m² along b, 13.7 at 15° from a and 17.6 at 15° from the normal to the ab plane, with a harmonic mean of 13.3.", "The remaining notes are on the crystal's structure and ground state.", "The crystal's relaxation moved far from the starting structure."]}, "run_times": {"this_property": ["r²SCAN single point with band energies, 3 runs (5 atoms, 672 k-points): from 24 s to 36 s (both of those: bands at 320 k-points) on 4 vCPUs (Intel Xeon), summing to 85 s.", "r²SCAN single point with band energies, 3 runs (5 atoms, 672 k-points): from 6 s (bands at 814 k-points) to 8 s (bands at 1,147 k-points) on 16 vCPUs (AMD EPYC), summing to 22 s.", "BoltzTraP2, band interpolation and Boltzmann transport, 3 runs (5 atoms, 3 bands): from 10 s (814 irreducible k-points) to 34 s (2,295 irreducible k-points) on 4 vCPUs (AMD EPYC), summing to 56 s.", "Together these used 15 vCPU-minutes."]}}